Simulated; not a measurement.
{"series": "Crystals of Cr with 3 ligands bound by 1 C, 1 ligand bound by 6 C", "what_changes": "the ligands, or the crystal's form", "about": "These values are gathered from the members' own records, and the series may have further members that aren't given here. A pair of members is compared in the methods that have both. The methods disagree on it if two put it in opposite orders, each by more than any stated margin, and it's otherwise too close to tell if one is within that margin. Signs are counted likewise. A percentage is null where the mean size is within the margin. Agreement between methods doesn't show that they're right.", "quantities": [{"quantity": "the static energy of sublimation, in kJ/mol", "methods_and_checks": ["Plane-wave PAW DFT in VASP 6.6.1, at 520 eV, without spin–orbit coupling. rev-vdW-DF2 relaxed the crystal, with its cell and in its starting symmetry unless a mode at Γ proved clearly unstable, and the free molecule. r²SCAN-D4, r²SCAN+rVV10 and, in all but the dearest crystals, PBE0-D4 are single points on those structures. The compound is taken to stay this crystal and to evaporate whole: melting, other crystal forms, the loss of a ligand and decomposition weren't calculated, so a value doesn't show that it can be sublimed. In a check against measurements, rev-vdW-DF2 met our marks for enthalpies and temperatures, but missed our mark for changes between like compounds. They're mostly halides, carbonyls, cyclopentadienyls and β-diketonates, with no amide or alkoxide. Some vibrations, single points and gases' shapes were redone after its first scores. On 69 measured crystals the enthalpy's mean error was 13% in rev-vdW-DF2, 13% in r²SCAN-D4, 19% in r²SCAN+rVV10 and 11% in PBE0-D4, with biases of +8%, +3%, +17% and +3%. Part of that is the measurements', as two of one compound differ by 13% on average, in the 39 that have several. In rev-vdW-DF2 the change between 92 like pairs was off by 14 kJ/mol (81% of its mean size), with the right sign in 40 of the 53 changes of 10 kJ/mol or more. On 29, the kelvins at which a measured pressure is reached were off by 8%, 12%, 8% and 12%, in that order of methods, and the pressures by a mean 1.0, 1.6, 1.0 and 1.7 powers of ten. For the 16 metal-organics, hypothetical packings included, log10 of the calculated pressure over the measured one averaged +1.2, +1.9, +0.1 and +2.4, and 9 M(acac)3's entropies of sublimation were 12 to 20% too high, which r²SCAN+rVV10's high enthalpies offset. Hypothetical packings were off by 24% in 25 enthalpies and 15% in 6 temperatures, in rev-vdW-DF2. The worst temperature, ZrBr4's, was off by -44%."], "members": [{"member": "Cr(C6H6)(CO)3 (C6H6 is c1ccccc1) in P2_1/m, COD 4103814", "rev-vdW-DF2": 101.2, "r²SCAN-D4": 101.0, "r²SCAN+rVV10": 110.0, "PBE0-D4": 98.4}, {"member": "Cr(C6H7N)(CO)3 (C6H7N is Nc1ccccc1) in P-1, COD 7110822", "rev-vdW-DF2": 124.4, "r²SCAN-D4": 124.5, "r²SCAN+rVV10": 133.5, "PBE0-D4": 119.5}, {"member": "Cr(C6H5F)(CO)3 (C6H5F is Fc1ccccc1) in P2_1/c, COD 2203583", "rev-vdW-DF2": 99.8, "r²SCAN-D4": 99.6, "r²SCAN+rVV10": 109.4, "PBE0-D4": 96.1}, {"member": "Cr(C8H10)(CO)3 (C8H10 is Cc1cccc(C)c1) in P2_1/m, COD 2203490", "note": "Free Cr(C8H10)(CO)3 has 1 mode under 15 cm⁻¹ in size. Unless it's only a group's turning, such a mode swings too far in the harmonic model, and each may overstate the pressure two to four times.", "rev-vdW-DF2": 106.4, "r²SCAN-D4": 102.2, "r²SCAN+rVV10": 112.5, "PBE0-D4": 101.0}, {"member": "Cr(C6H6FN)(CO)3 (C6H6FN is Nc1ccc(F)cc1) in Pnma, COD 2202814", "note": "Free Cr(C6H6FN)(CO)3 has 1 mode under 15 cm⁻¹ in size. Unless it's only a group's turning, such a mode swings too far in the harmonic model, and each may overstate the pressure two to four times.", "rev-vdW-DF2": 126.0, "r²SCAN-D4": 127.3, "r²SCAN+rVV10": 138.7, "PBE0-D4": 119.6}, {"member": "Cr(C6H5Cl)(CO)3 (C6H5Cl is Clc1ccccc1) in P2_12_12_1, COD 2013426", "note": "Free Cr(C6H5Cl)(CO)3 has 1 mode under 15 cm⁻¹ in size. Unless it's only a group's turning, such a mode swings too far in the harmonic model, and each may overstate the pressure two to four times.", "rev-vdW-DF2": 106.4, "r²SCAN-D4": 104.7, "r²SCAN+rVV10": 115.2, "PBE0-D4": 103.1}, {"member": "Cr(C8H11N)(CO)3 (C8H11N is CN(C)c1ccccc1) in P-1, COD 2204834", "rev-vdW-DF2": 122.4, "r²SCAN-D4": 118.5, "r²SCAN+rVV10": 129.7, "PBE0-D4": 113.7}, {"member": "Cr(C10H10)(CO)3 (C10H10 is CC1=Cc2ccccc2C1) in P2_12_12_1, COD 4121198", "rev-vdW-DF2": 119.1, "r²SCAN-D4": 115.2, "r²SCAN+rVV10": 127.4, "PBE0-D4": 111.0}, {"member": "Cr(C9H10O)(CO)3 (C9H10O is CC1COc2ccccc21) in C2/c, COD 4021634", "rev-vdW-DF2": 112.6, "r²SCAN-D4": 107.8, "r²SCAN+rVV10": 119.7, "PBE0-D4": 106.1}, {"member": "Cr(C8H10O2)(CO)3 (C8H10O2 is COc1cccc(OC)c1) in Pnma, COD 2203491", "note": "The relaxed volume is unusually far from the measured one.", "rev-vdW-DF2": 124.1, "r²SCAN-D4": 120.1, "r²SCAN+rVV10": 134.0, "PBE0-D4": 113.4}, {"member": "Cr(C11H10)(CO)3 (C11H10 is C1=CC2CC1c1ccccc12) in Pna2_1, COD 2004251", "rev-vdW-DF2": 116.0, "r²SCAN-D4": 111.5, "r²SCAN+rVV10": 122.6, "PBE0-D4": 110.3}, {"member": "Cr(C7H5F3)(CO)3 (C7H5F3 is FC(F)(F)c1ccccc1) in P2_1/c, COD 2203582", "note": "Free Cr(C7H5F3)(CO)3 wasn't fully relaxed, and has a force of 0.02 eV/Å. Free Cr(C7H5F3)(CO)3 has 1 mode under 15 cm⁻¹ in size. Unless it's only a group's turning, such a mode swings too far in the harmonic model, and each may overstate the pressure two to four times.", "rev-vdW-DF2": 101.2, "r²SCAN-D4": 100.9, "r²SCAN+rVV10": 113.9, "PBE0-D4": 95.9}, {"member": "Cr(C11H14)(CO)3 (C11H14 is CC1Cc2ccccc2C1C) in P2_12_12_1, COD 4116396", "rev-vdW-DF2": 112.5, "r²SCAN-D4": 106.9, "r²SCAN+rVV10": 119.1, "PBE0-D4": 103.6}, {"member": "Cr(C10H12O)(CO)3 (C10H12O is OC1CCCc2ccccc21) in P2_1/c, COD 2004651", "rev-vdW-DF2": 131.2, "r²SCAN-D4": 125.5, "r²SCAN+rVV10": 139.6, "PBE0-D4": 120.4}, {"member": "Cr(C10H15N)(CO)3 (C10H15N is CC(c1ccccc1)N(C)C) in P2_12_12_1, COD 2205644", "rev-vdW-DF2": 116.4, "r²SCAN-D4": 110.1, "r²SCAN+rVV10": 123.2, "PBE0-D4": 105.7}, {"member": "Cr(C10H14O)(CO)3 (C10H14O is CCOCCc1ccccc1) in P2_1/c, COD 4064685", "rev-vdW-DF2": 125.7, "r²SCAN-D4": 120.7, "r²SCAN+rVV10": 135.4, "PBE0-D4": 114.2}, {"member": "Cr(C9H10S)(CO)3 (C9H10S is CC1SCc2ccccc21) in P2_1, COD 7213155", "rev-vdW-DF2": 119.6, "r²SCAN-D4": 114.3, "r²SCAN+rVV10": 126.5, "PBE0-D4": 113.3}, {"member": "Cr(C11H12O)(CO)3 (C11H12O is C=C(C)C1Cc2ccccc2O1) in P4_32_12, COD 4022796", "rev-vdW-DF2": 123.9, "r²SCAN-D4": 117.4, "r²SCAN+rVV10": 130.8, "PBE0-D4": 114.3}, {"member": "Cr(C12H18)(CO)3 (C12H18 is Cc1c(C)c(C)c(C)c(C)c1C) in Pbca, COD 4077189", "rev-vdW-DF2": 125.3, "r²SCAN-D4": 116.7, "r²SCAN+rVV10": 132.3, "PBE0-D4": 109.1}, {"member": "Cr(C10H12O2)(CO)3 (C10H12O2 is CC1(c2ccccc2)OCCO1) in P-1, COD 2225045", "rev-vdW-DF2": 121.9, "r²SCAN-D4": 114.9, "r²SCAN+rVV10": 129.8, "PBE0-D4": 111.1}, {"member": "Cr(C10H16Si)(CO)3 (C10H16Si is Cc1ccc([Si](C)(C)C)cc1) in P2_1/c, COD 2212960", "rev-vdW-DF2": 120.3, "r²SCAN-D4": 112.7, "r²SCAN+rVV10": 125.3, "PBE0-D4": 110.6}, {"member": "Cr(C9H12O3)(CO)3 (C9H12O3 is COc1cc(OC)cc(OC)c1) in R3c, COD 2202597", "rev-vdW-DF2": 135.4, "r²SCAN-D4": 130.6, "r²SCAN+rVV10": 146.0, "PBE0-D4": 121.3}, {"member": "Cr(C13H14)(CO)3 (C13H14 is C=CCC1=C(C)Cc2ccccc21) in P2_1/c, COD 4119303", "rev-vdW-DF2": 128.6, "r²SCAN-D4": 122.5, "r²SCAN+rVV10": 136.1, "PBE0-D4": 118.4}, {"member": "Cr(C13H14)(CO)3 (C13H14 is C=CCC1C(C)=Cc2ccccc21) in P2_1/c, COD 4119301", "rev-vdW-DF2": 129.2, "r²SCAN-D4": 123.7, "r²SCAN+rVV10": 136.8, "PBE0-D4": 121.3}, {"member": "Cr(C13H16)(CO)3 (C13H16 is C1=CC(Cc2ccccc2)CCC1) in P2_1/c, COD 4107222", "rev-vdW-DF2": 135.4, "r²SCAN-D4": 128.9, "r²SCAN+rVV10": 144.6, "PBE0-D4": 124.1}, {"member": "Cr(C12H15N)(CO)3 (C12H15N is C=CCN1CC(C)c2ccccc21) in P2_1/c, COD 4021635", "note": "Free Cr(C12H15N)(CO)3 wasn't fully relaxed, and has a force of 0.04 eV/Å.", "rev-vdW-DF2": 127.5, "r²SCAN-D4": 119.3, "r²SCAN+rVV10": 131.7, "PBE0-D4": 116.9}, {"member": "Cr(C14H16)(CO)3 (C14H16 is C=C(C)CC1=C(C)Cc2ccccc21) in P2_1/c, COD 4119304", "rev-vdW-DF2": 131.4, "r²SCAN-D4": 124.0, "r²SCAN+rVV10": 137.7, "PBE0-D4": 120.6}, {"member": "Cr(C13H18Si)(CO)3 (C13H18Si is CCCC#C[Si](C)(C)c1ccccc1) in P-1, COD 4081248", "note": "Free Cr(C13H18Si)(CO)3 has 1 mode under 15 cm⁻¹ in size. Unless it's only a group's turning, such a mode swings too far in the harmonic model, and each may overstate the pressure two to four times.", "rev-vdW-DF2": 134.1, "r²SCAN-D4": 123.3, "r²SCAN+rVV10": 137.2, "PBE0-D4": 122.8}, {"member": "Cr(C15H22)(CO)3 (C15H22 is Cc1ccc2c(c1)C(C)(C)CCCC2C) in P2_12_12_1, COD 2008277", "rev-vdW-DF2": 125.9, "r²SCAN-D4": 115.4, "r²SCAN+rVV10": 132.1, "PBE0-D4": 110.7}], "agreement": {"margin": 2.0, "all methods": {"on_each_member's_sign": {"agree": 29, "disagree": 0}, "on_each_pair's_order": {"agree": 301, "disagree": 14, "too_close_to_tell": 91}}, "r²SCAN-D4 against rev-vdW-DF2": {"on_each_member's_sign": {"agree": 29, "disagree": 0}, "on_each_pair's_order": {"agree": 326, "disagree": 7, "too_close_to_tell": 73}, "mean_difference": -4.96, "mean_absolute_difference_as_percent_of_the_mean_size": 4.2, "mean_absolute_difference_in_changes_between_members_as_percent_of_their_mean_size": 29.7}, "r²SCAN+rVV10 against rev-vdW-DF2": {"on_each_member's_sign": {"agree": 29, "disagree": 0}, "on_each_pair's_order": {"agree": 338, "disagree": 3, "too_close_to_tell": 65}, "mean_difference": 7.82, "mean_absolute_difference_as_percent_of_the_mean_size": 6.5, "mean_absolute_difference_in_changes_between_members_as_percent_of_their_mean_size": 20.8}, "PBE0-D4 against rev-vdW-DF2": {"on_each_member's_sign": {"agree": 29, "disagree": 0}, "on_each_pair's_order": {"agree": 319, "disagree": 6, "too_close_to_tell": 81}, "mean_difference": -8.88, "mean_absolute_difference_as_percent_of_the_mean_size": 7.3, "mean_absolute_difference_in_changes_between_members_as_percent_of_their_mean_size": 33.7}}}, {"quantity": "the temperature at which the crystal's vapour pressure is 133 Pa, in K", "methods_and_checks": ["Plane-wave PAW DFT in VASP 6.6.1, at 520 eV, without spin–orbit coupling. rev-vdW-DF2 relaxed the crystal, with its cell and in its starting symmetry unless a mode at Γ proved clearly unstable, and the free molecule. r²SCAN-D4, r²SCAN+rVV10 and, in all but the dearest crystals, PBE0-D4 are single points on those structures. The compound is taken to stay this crystal and to evaporate whole: melting, other crystal forms, the loss of a ligand and decomposition weren't calculated, so a value doesn't show that it can be sublimed. Every method shares rev-vdW-DF2's harmonic vibrations. The crystal has no thermal expansion or disorder, which overstates the entropy of sublimation and the pressure. The gas is ideal, with one conformer and any mirror image. Above its melting point the real pressure is the liquid's, which is lower. In a check against measurements, rev-vdW-DF2 met our marks for enthalpies and temperatures, but missed our mark for changes between like compounds. They're mostly halides, carbonyls, cyclopentadienyls and β-diketonates, with no amide or alkoxide. Some vibrations, single points and gases' shapes were redone after its first scores. On 69 measured crystals the enthalpy's mean error was 13% in rev-vdW-DF2, 13% in r²SCAN-D4, 19% in r²SCAN+rVV10 and 11% in PBE0-D4, with biases of +8%, +3%, +17% and +3%. Part of that is the measurements', as two of one compound differ by 13% on average, in the 39 that have several. In rev-vdW-DF2 the change between 92 like pairs was off by 14 kJ/mol (81% of its mean size), with the right sign in 40 of the 53 changes of 10 kJ/mol or more. On 29, the kelvins at which a measured pressure is reached were off by 8%, 12%, 8% and 12%, in that order of methods, and the pressures by a mean 1.0, 1.6, 1.0 and 1.7 powers of ten. For the 16 metal-organics, hypothetical packings included, log10 of the calculated pressure over the measured one averaged +1.2, +1.9, +0.1 and +2.4, and 9 M(acac)3's entropies of sublimation were 12 to 20% too high, which r²SCAN+rVV10's high enthalpies offset. Hypothetical packings were off by 24% in 25 enthalpies and 15% in 6 temperatures, in rev-vdW-DF2. The worst temperature, ZrBr4's, was off by -44%."], "members": [{"member": "Cr(C6H6)(CO)3 (C6H6 is c1ccccc1) in P2_1/m, COD 4103814", "rev-vdW-DF2": 382.0, "r²SCAN-D4": 381.0, "r²SCAN+rVV10": 418.0, "PBE0-D4": 371.0}, {"member": "Cr(C6H7N)(CO)3 (C6H7N is Nc1ccccc1) in P-1, COD 7110822", "rev-vdW-DF2": 444.0, "r²SCAN-D4": 444.0, "r²SCAN+rVV10": 478.0, "PBE0-D4": 425.0}, {"member": "Cr(C6H5F)(CO)3 (C6H5F is Fc1ccccc1) in P2_1/c, COD 2203583", "rev-vdW-DF2": 351.0, "r²SCAN-D4": 351.0, "r²SCAN+rVV10": 388.0, "PBE0-D4": 337.0}, {"member": "Cr(C8H10)(CO)3 (C8H10 is Cc1cccc(C)c1) in P2_1/m, COD 2203490", "note": "Free Cr(C8H10)(CO)3 has 1 mode under 15 cm⁻¹ in size. Unless it's only a group's turning, such a mode swings too far in the harmonic model, and each may overstate the pressure two to four times.", "rev-vdW-DF2": 382.0, "r²SCAN-D4": 366.0, "r²SCAN+rVV10": 405.0, "PBE0-D4": 361.0}, {"member": "Cr(C6H6FN)(CO)3 (C6H6FN is Nc1ccc(F)cc1) in Pnma, COD 2202814", "note": "Free Cr(C6H6FN)(CO)3 has 1 mode under 15 cm⁻¹ in size. Unless it's only a group's turning, such a mode swings too far in the harmonic model, and each may overstate the pressure two to four times.", "rev-vdW-DF2": 425.0, "r²SCAN-D4": 430.0, "r²SCAN+rVV10": 472.0, "PBE0-D4": 402.0}, {"member": "Cr(C6H5Cl)(CO)3 (C6H5Cl is Clc1ccccc1) in P2_12_12_1, COD 2013426", "note": "Free Cr(C6H5Cl)(CO)3 has 1 mode under 15 cm⁻¹ in size. Unless it's only a group's turning, such a mode swings too far in the harmonic model, and each may overstate the pressure two to four times.", "rev-vdW-DF2": 379.0, "r²SCAN-D4": 373.0, "r²SCAN+rVV10": 412.0, "PBE0-D4": 366.0}, {"member": "Cr(C8H11N)(CO)3 (C8H11N is CN(C)c1ccccc1) in P-1, COD 2204834", "rev-vdW-DF2": 430.0, "r²SCAN-D4": 415.0, "r²SCAN+rVV10": 458.0, "PBE0-D4": 397.0}, {"member": "Cr(C10H10)(CO)3 (C10H10 is CC1=Cc2ccccc2C1) in P2_12_12_1, COD 4121198", "rev-vdW-DF2": 406.0, "r²SCAN-D4": 392.0, "r²SCAN+rVV10": 436.0, "PBE0-D4": 376.0}, {"member": "Cr(C8H10O2)(CO)3 (C8H10O2 is COc1cccc(OC)c1) in Pnma, COD 2203491", "note": "The relaxed volume is unusually far from the measured one.", "rev-vdW-DF2": 420.0, "r²SCAN-D4": 405.0, "r²SCAN+rVV10": 455.0, "PBE0-D4": 381.0}, {"member": "Cr(C11H10)(CO)3 (C11H10 is C1=CC2CC1c1ccccc12) in Pna2_1, COD 2004251", "rev-vdW-DF2": 405.0, "r²SCAN-D4": 388.0, "r²SCAN+rVV10": 430.0, "PBE0-D4": 384.0}, {"member": "Cr(C7H5F3)(CO)3 (C7H5F3 is FC(F)(F)c1ccccc1) in P2_1/c, COD 2203582", "note": "Free Cr(C7H5F3)(CO)3 wasn't fully relaxed, and has a force of 0.02 eV/Å. Free Cr(C7H5F3)(CO)3 has 1 mode under 15 cm⁻¹ in size. Unless it's only a group's turning, such a mode swings too far in the harmonic model, and each may overstate the pressure two to four times.", "rev-vdW-DF2": 339.0, "r²SCAN-D4": 338.0, "r²SCAN+rVV10": 385.0, "PBE0-D4": 320.0}, {"member": "Cr(C11H14)(CO)3 (C11H14 is CC1Cc2ccccc2C1C) in P2_12_12_1, COD 4116396", "rev-vdW-DF2": 382.0, "r²SCAN-D4": 362.0, "r²SCAN+rVV10": 406.0, "PBE0-D4": 350.0}, {"member": "Cr(C10H15N)(CO)3 (C10H15N is CC(c1ccccc1)N(C)C) in P2_12_12_1, COD 2205644", "rev-vdW-DF2": 394.0, "r²SCAN-D4": 371.0, "r²SCAN+rVV10": 418.0, "PBE0-D4": 355.0}, {"member": "Cr(C10H14O)(CO)3 (C10H14O is CCOCCc1ccccc1) in P2_1/c, COD 4064685", "rev-vdW-DF2": 419.0, "r²SCAN-D4": 401.0, "r²SCAN+rVV10": 454.0, "PBE0-D4": 378.0}, {"member": "Cr(C9H10S)(CO)3 (C9H10S is CC1SCc2ccccc21) in P2_1, COD 7213155", "rev-vdW-DF2": 414.0, "r²SCAN-D4": 394.0, "r²SCAN+rVV10": 439.0, "PBE0-D4": 390.0}, {"member": "Cr(C12H18)(CO)3 (C12H18 is Cc1c(C)c(C)c(C)c(C)c1C) in Pbca, COD 4077189", "rev-vdW-DF2": 444.0, "r²SCAN-D4": 411.0, "r²SCAN+rVV10": 470.0, "PBE0-D4": 383.0}, {"member": "Cr(C10H12O2)(CO)3 (C10H12O2 is CC1(c2ccccc2)OCCO1) in P-1, COD 2225045", "rev-vdW-DF2": 402.0, "r²SCAN-D4": 378.0, "r²SCAN+rVV10": 430.0, "PBE0-D4": 365.0}, {"member": "Cr(C9H12O3)(CO)3 (C9H12O3 is COc1cc(OC)cc(OC)c1) in R3c, COD 2202597", "rev-vdW-DF2": 455.0, "r²SCAN-D4": 438.0, "r²SCAN+rVV10": 493.0, "PBE0-D4": 404.0}, {"member": "Cr(C13H18Si)(CO)3 (C13H18Si is CCCC#C[Si](C)(C)c1ccccc1) in P-1, COD 4081248", "note": "Free Cr(C13H18Si)(CO)3 has 1 mode under 15 cm⁻¹ in size. Unless it's only a group's turning, such a mode swings too far in the harmonic model, and each may overstate the pressure two to four times.", "rev-vdW-DF2": 415.0, "r²SCAN-D4": 380.0, "r²SCAN+rVV10": 425.0, "PBE0-D4": 378.0}], "agreement": {"margin": 5.0, "all methods": {"on_each_member's_sign": {"agree": 19, "disagree": 0}, "on_each_pair's_order": {"agree": 124, "disagree": 14, "too_close_to_tell": 33}}, "r²SCAN-D4 against rev-vdW-DF2": {"on_each_member's_sign": {"agree": 19, "disagree": 0}, "on_each_pair's_order": {"agree": 141, "disagree": 5, "too_close_to_tell": 25}, "mean_difference": -14.2, "mean_absolute_difference_as_percent_of_the_mean_size": 3.6, "mean_absolute_difference_in_changes_between_members_as_percent_of_their_mean_size": 36.3}, "r²SCAN+rVV10 against rev-vdW-DF2": {"on_each_member's_sign": {"agree": 19, "disagree": 0}, "on_each_pair's_order": {"agree": 145, "disagree": 1, "too_close_to_tell": 25}, "mean_difference": 30.7, "mean_absolute_difference_as_percent_of_the_mean_size": 7.6, "mean_absolute_difference_in_changes_between_members_as_percent_of_their_mean_size": 27.7}, "PBE0-D4 against rev-vdW-DF2": {"on_each_member's_sign": {"agree": 19, "disagree": 0}, "on_each_pair's_order": {"agree": 130, "disagree": 11, "too_close_to_tell": 30}, "mean_difference": -29.7, "mean_absolute_difference_as_percent_of_the_mean_size": 7.3, "mean_absolute_difference_in_changes_between_members_as_percent_of_their_mean_size": 43.3}}}]}